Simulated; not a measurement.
{"formula": "Cu2Al2TeSe3", "space_group": "C2", "property": "Pockels effect", "method": {"name": "r²SCAN perturbation theory for χ⁽²⁾, the Raman tensors, the Born charges and the vibrations at Γ, in a clamped cell at 0 K and at low optical frequency", "program": "The DFT code for χ⁽²⁾, the Raman tensors and the refractive indices for the vibrations, the Born charges and the clamped permittivity for the crystal's structure, with our own scripts for combining those by Veithen, Gonze and Ghosez's formula", "known_error": "In our tests on three crystals whose gaps in r²SCAN are under 1.5 eV, CdSe's r was 0.9 times the measured one, GaAs's 1.4 times, and CuCl's had the wrong sign."}, "notes": ["r is in Voigt's notation, with x along a, y along b and z normal to both. Symmetry gives the entries that aren't listed, and all change sign in the inverted crystal.", "Each largest value is over all polarisations of the light and directions of the field. The field's sense, which isn't given, is the one that makes r positive, and its parts' signs follow that.", "A field E changes the refractive index n by −n³rE/2.", "Copper's filled 3d levels lie too high in r²SCAN, which often makes the gap far too narrow, so the electrons' response may be several times too large.", "The electrons' and the ions' parts are given for the six largest entries only.", "The values leave out spin–orbit coupling.", "The remaining notes are on the crystal's structure and ground state.", "r²SCAN puts Cu's and Ag's filled d levels too high, so such a compound's gap is typically 0.6 to 1.1 eV too narrow, and can close."], "values": {"largest_r_pm_per_V": 1.85, "largest_n3r_pm_per_V": 37.7, "largest_n3r_over_the_permittivity_along_the_field_pm_per_V": 4.0, "of_the_largest_r": {"light_polarised": "at θ = 48° from z and φ = 61° from x", "field": "at θ = 40° from z and φ = 60° from x", "electrons_part_pm_per_V": 1.14, "ions_part_pm_per_V": 0.71, "clamped_permittivity_along_the_field": 9.41, "vibrations_that_give_most": [{"frequency_cm-1": 186, "part_pm_per_V": 0.38, "kinetic_energy": "62% on Se and 34% on Cu"}, {"frequency_cm-1": 172, "part_pm_per_V": 0.17, "kinetic_energy": "68% on Se, 16% on Te and 14% on Cu"}, {"frequency_cm-1": 151, "part_pm_per_V": 0.16, "kinetic_energy": "51% on Cu and 39% on Se"}]}, "r_pm_per_V": {"r43": 1.12, "r63": 0.95, "r32": 0.95, "r52": 0.81, "r41": 0.75, "r22": 0.67, "r12": -0.42, "r61": -0.14}, "electrons_parts_pm_per_V": {"r43": 0.56, "r63": 0.53, "r32": 0.56, "r52": 0.54, "r41": 0.53, "r22": 0.56}, "ions_parts_pm_per_V": {"r43": 0.56, "r63": 0.41, "r32": 0.38, "r52": 0.27, "r41": 0.22, "r22": 0.11}, "refractive_indices_for_light_polarised": {"at θ = 64° from z and φ = 180° from x": 2.725, "at θ = 26° from z and φ = 0° from x": 2.728, "along b": 2.731}}, "structure": {"cell": {"a": 12.59, "b": 5.707, "c": 5.71, "beta": 116.33}, "sites": [["Cu", "4c", 0.1308, 0, 0.8678], ["Al", "4c", 0.1294, 0.5241, 0.3908], ["Te", "2a", 0, 0.2559, 0], ["Se", "2b", 0, 0.7636, 0.5], ["Se", "4c", 0.25, 0.2647, 0.746]], "relaxed_in": "r²SCAN", "starting_structure": "a calculated one from the Open Quantum Materials Database"}, "ground_state": {"method": "r²SCAN", "program": "dft", "energy_above_hull_meV_per_atom": 16, "magnetic_order": "none"}, "notes_on_the_results": {"notes": ["The electrons' response keeps r²SCAN's own gap, which is about 1.4 eV on its k-mesh, though a mesh can miss the band edges. The cell is clamped, as above its acoustic resonances, so the part that a piezoelectric strain adds is left out.", "The product n³r is largest for about the same light and field as r.", "The ratio of n³r to the clamped permittivity along the field is largest for about the same light and field as r.", "The structure was relaxed with older ones. The vibrations and the Born charges have the older ones too."]}, "run_times": {"this_property": ["r²SCAN DFPT Γ-point phonons, permittivity and Born charges with their ground state (8 atoms, 128 k-points, further k-points of its own for the field's response): 79 s on 16 vCPUs (AMD EPYC).", "r²SCAN DFPT Raman tensors and χ⁽²⁾ with their ground state (8 atoms, 4×4×4 k-mesh, further k-points of its own for the field's response): 9.5 min on 16 vCPUs (Intel Xeon).", "Together these used 2.9 vCPU-hours."]}}